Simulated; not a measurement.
{"formula": "PrCo2In", "space_group": "Pmma", "property": "plasma frequency and Fermi velocity", "method": {"name": "r²SCAN", "program": "Our DFT code and BoltzTraP2 26.3.1", "known_error": "In our tests on 28 metals, its plasma frequencies missed the measured ones by 13% in the median and were mostly too high, most of all in the magnets Fe and FeSn, at 1.7 and 2.6 times the measured."}, "notes": ["BoltzTraP2 interpolated the bands from 560 irreducible k-points. The sums over the Fermi surface are at 300 K, without spin–orbit coupling. The plasma frequency is Drude's, unscreened. All electrons are taken to have one mean free path λ, which isn't calculated. Correlations that make electrons heavier are left out.", "These are the figures of the magnetic order that is given, and can change much with that order.", "The remaining notes are on the crystal's structure and ground state.", "Pr is calculated as trivalent, with its 4f electrons held in the core, so their moment and levels are left out. Its PAW file is pslibrary's, regenerated with an added f projector that was set by agreement with VASP.", "r²SCAN puts the magnetic metals Cr, Fe and Co too low in energy beside many of their compounds, so one that has been made can seem unstable, most of all where that element is among its competing phases.", "r²SCAN can give a metal moments that are too large, or that the real one lacks, and can choose the wrong order."], "caution": "The crystal's structure or ground state is in some doubt; see the notes after the results.", "values": {"plasma_frequency_eV": 2.9, "rms_fermi_velocity_1e5_m_per_s": 3.63, "resistivity_times_mean_free_path_1e-16_ohm_m2": 23.8, "lowest_plasma_frequency_eV": 2.35, "highest_plasma_frequency_eV": 3.65, "resistivity_times_mean_free_path_along_best_axis_1e-16_ohm_m2": 16.1, "resistivity_times_mean_free_path_along_worst_axis_1e-16_ohm_m2": 33.3, "spin_polarisation_of_current_percent": 43}, "structure": {"cell": {"a": 5.172, "b": 4.034, "c": 7.543}, "sites": [["Pr", "2e", 0.25, 0, 0.3015], ["Co", "2b", 0, 0.5, 0], ["Co", "2e", 0.25, 0, 0.9304], ["In", "2f", 0.25, 0.5, 0.6714]], "relaxed_in": "r²SCAN", "starting_structure": "a calculated one from the Materials Project"}, "ground_state": {"method": "r²SCAN", "program": "our DFT code", "energy_above_hull_meV_per_atom": 89, "magnetic_order_without_4f_moments": "ferromagnetic", "kind_of_order_is_decided_in_this_method": false}, "notes_on_the_results": {"notes": ["The plasma frequency is 3.65 eV along b, 2.51 along c and 2.35 along a, with a root mean square of 2.90.", "The resistivity times λ is 16.1 × 10⁻¹⁶ Ω m² along b, 29.4 along c and 33.3 along a, with a harmonic mean of 23.8.", "The mean plasma frequency is 2.45 eV for the majority spin and 1.55 eV for the minority spin, which add in squares. In these sums the two spins have 0.24 and 0.24 states per eV and atom, with root-mean-square velocities of 4.31 and 2.76 × 10⁵ m/s. With one relaxation time, the current's spin polarisation is 43%, in favour of the majority spin.", "The remaining notes are on the crystal's structure and ground state.", "The magnetic order is undecided, since the lowest states are too close to rank with confidence."]}, "run_times": {"this_property": ["Our DFT code, r²SCAN single point with band energies, 5 runs (8 atoms, 560 k-points, spin-polarised): from 30 s (bands at 230 k-points) to 41 s (bands at 320 k-points) on 16 vCPUs (AMD EPYC), summing to 2.9 min.", "BoltzTraP2, band interpolation and Boltzmann transport, 3 runs (8 atoms): from 5 s (13 bands, 96 irreducible k-points) to 7 s (13 bands, 560 irreducible k-points) on 4 vCPUs (Intel Xeon), summing to 18 s.", "Together these used 48 vCPU-minutes."]}}